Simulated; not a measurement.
{"formula": "SrZnAl3", "space_group": "I-4m2", "property": "plasma frequency and Fermi velocity", "method": {"name": "r²SCAN", "program": "The DFT code and BoltzTraP2 26.3.1", "known_error": "In our tests on 28 metals, its plasma frequencies missed the measured ones by 13% in the median and were mostly too high, most of all in the magnets Fe and FeSn, at 1.7 and 2.6 times the measured."}, "notes": ["BoltzTraP2 interpolated the bands from 180 irreducible k-points. The sums over the Fermi surface are at 300 K, without spin–orbit coupling. The plasma frequency is Drude's, unscreened. All electrons are taken to have one mean free path λ, which isn't calculated. Correlations that make electrons heavier are left out."], "values": {"plasma_frequency_eV": 4.63, "rms_fermi_velocity_1e5_m_per_s": 8.83, "resistivity_times_mean_free_path_1e-16_ohm_m2": 21.7, "lowest_plasma_frequency_eV": 3.02, "highest_plasma_frequency_eV": 5.25, "resistivity_times_mean_free_path_along_best_axis_1e-16_ohm_m2": 17.6, "resistivity_times_mean_free_path_along_worst_axis_1e-16_ohm_m2": 40.3}, "structure": {"cell": {"a": 4.353, "c": 11.336}, "sites": [["Sr", "2a", 0, 0, 0], ["Zn", "2c", 0, 0.5, 0.25], ["Al", "2d", 0, 0.5, 0.75], ["Al", "4e", 0, 0, 0.3836]], "relaxed_in": "r²SCAN", "starting_structure": "a calculated one from the Alexandria database"}, "ground_state": {"method": "r²SCAN", "program": "dft", "energy_above_hull_meV_per_atom": 45, "magnetic_order": "none"}, "notes_on_the_results": {"notes": ["The plasma frequency is 5.25 eV in the ab plane and 3.02 along c, with a root mean square of 4.63. On their own k-mesh, these sums have 0.23 states per eV and atom at the Fermi level.", "The resistivity times λ is 17.6 × 10⁻¹⁶ Ω m² in the ab plane and 40.3 along c, with a harmonic mean of 21.7.", "The remaining notes are on the crystal's structure and ground state.", "The crystal lies 45 meV per atom above another structure of this formula, one built by analogy with a form of SrZnIn₃, in space group I4mm."]}, "run_times": {"this_property": ["r²SCAN single point with band energies, 3 runs (5 atoms, 400 k-points): from 12 s (bands at 87 k-points) to 17 s (bands at 320 k-points) on 4 vCPUs (Intel Xeon), summing to 45 s.", "BoltzTraP2, band interpolation and Boltzmann transport, 2 runs (5 atoms, 3 bands): 8 s (180 irreducible k-points) and 10 s (87 irreducible k-points) on 4 vCPUs (Intel Xeon).", "Together these used 4.2 vCPU-minutes."]}}